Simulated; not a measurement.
{"formula": "ZnPdTeO6", "space_group": "P-31c", "property": "Seebeck coefficient against doping and temperature", "of": {"carriers": "holes"}, "method": {"name": "Boltzmann equation at a constant relaxation time, on r²SCAN's bands with spin–orbit coupling", "program": "The DFT code and BoltzTraP2 26.3.1", "known_error": "In our only tests with gaps over 1 eV in r²SCAN, on three oxides and TiCoSb, whose gaps reach 2.2 eV, it fell short of all 14 measured coefficients, typically by a third. Our checks add no k-points between the lines that a note describes, so a value can occasionally be off by several times what they show, above all where many bands cross near an edge, as in a supercell."}, "notes": ["Each mass is that of one parabolic band with as many holes and the same conductivity or Seebeck coefficient.", "The values without an axis are for grains of all orientations side by side.", "While one sign of carrier conducts, the coefficient depends on how the relaxation time changes with energy, and not on its length. The second set of values has scattering in proportion to the density of states, which in doped crystals missed measurements by more, nearly always falling short, and sometimes had the wrong sign.", "Doping only moves the Fermi level in the static crystal's bands, which is crude at 10²¹ per cm³. Phonon drag and polarons are left out, and whether the crystal can be so doped or so heated isn't calculated.", "The remaining notes are on the crystal's structure and ground state.", "The gap of an oxide of Zn, Cd, In or tetravalent Sn in r²SCAN is often half the real one."], "caution": "Some of these results are doubtful; see the notes after them.", "structure": {"cell": {"a": 5.09, "c": 8.953}, "sites": [["Zn", "2b", 0, 0, 0], ["Pd", "2c", "1/3", "2/3", 0.25], ["Te", "2d", "2/3", "1/3", 0.25], ["O", "12i", 0.0083, 0.3547, 0.6316]], "relaxed_in": "r²SCAN", "starting_structure": "a calculated one from the Alexandria database"}, "values": {"net_doping_per_cm3": [1e+18, 1e+19, 1e+20, 1e+21], "seebeck_coefficient_microvolt_per_K": {"300 K": [780, 582, 384, 189], "600 K": [831, 632, 434, 234], "900 K": [853, 655, 456, 256]}, "seebeck_coefficient_with_scattering_by_density_of_states_microvolt_per_K": {"300 K": [764, 566, 368, 173], "600 K": [819, 621, 422, 224], "900 K": [844, 647, 448, 249]}, "seebeck_coefficient_by_axis_microvolt_per_K": {"a": {"300 K": [786, 587, 389, 194], "600 K": [838, 640, 441, 242], "900 K": [858, 660, 462, 262]}, "c": {"300 K": [776, 578, 380, 184], "600 K": [823, 625, 426, 226], "900 K": [848, 650, 451, 251]}}, "conductivity_over_relaxation_time_1e18_per_ohm_m_s": {"300 K": [0.008, 0.08, 0.8, 8.0], "600 K": [0.0074, 0.074, 0.74, 7.3], "900 K": [0.0064, 0.064, 0.64, 6.2]}, "conductivity_over_relaxation_time_by_axis_1e18_per_ohm_m_s": {"a": {"300 K": [0.0056, 0.056, 0.56, 5.6], "600 K": [0.0054, 0.054, 0.54, 5.4], "900 K": [0.0048, 0.048, 0.48, 4.8]}, "c": {"300 K": [0.013, 0.13, 1.3, 13], "600 K": [0.011, 0.11, 1.1, 11], "900 K": [0.0095, 0.095, 0.95, 9.2]}}, "undoped_seebeck_coefficient_microvolt_per_K": {"900 K": -264}, "undoped_seebeck_coefficient_with_scattering_by_density_of_states_microvolt_per_K": {"900 K": -545}, "undoped_seebeck_coefficient_by_axis_microvolt_per_K": {"a": {"900 K": -500}, "c": {"900 K": 231}}, "undoped_conductivity_over_relaxation_time_1e18_per_ohm_m_s": {"900 K": 0.00019}, "undoped_conductivity_over_relaxation_time_by_axis_1e18_per_ohm_m_s": {"a": {"900 K": 0.0002}, "c": {"900 K": 0.00019}}, "undoped_carriers_of_each_sign_per_cm3": {"900 K": 1.2e+16}, "fermi_level_below_the_valence_band_top_eV": {"300 K": [-0.18, -0.12, -0.06, 0.01], "600 K": [-0.4, -0.28, -0.16, -0.03], "900 K": [-0.64, -0.46, -0.28, -0.09]}, "conductivity_mass_in_electron_masses": {"300 K": [3.5, 3.5, 3.5, 3.5], "600 K": [3.8, 3.8, 3.8, 3.9], "900 K": [4.4, 4.4, 4.4, 4.5]}, "seebeck_mass_in_electron_masses": {"300 K": [9.2, 9.2, 9.2, 8.7], "600 K": [6.8, 6.8, 6.8, 6.4], "900 K": [5.4, 5.4, 5.4, 5.1]}, "highest_power_factor_over_relaxation_time_1e10_W_per_m_K2_s": {"300 K": 29, "600 K": 40, "900 K": 41}, "doping_at_that_power_factor_per_cm3": {"300 K": 1e+21, "600 K": 1e+21, "900 K": 1e+21}, "seebeck_coefficient_at_that_power_factor_microvolt_per_K": {"300 K": 189, "600 K": 234, "900 K": 256}, "gap_of_these_bands_eV": 1.91}, "ground_state": {"method": "r²SCAN", "program": "dft", "energy_above_hull_meV_per_atom": 0, "magnetic_order": "none"}, "notes_on_the_results": {"notes": ["The bands have a gap of 1.91 eV, against a gap of 1.90 eV without spin–orbit coupling.", "Within 0.3 eV of their top, the valence bands have maxima at a point near k = (0.54, −0.26, 0.42) (2 valleys), at L (3 valleys, 0.04 eV lower), at a point near k = (0.67, −0.33, 0.38) (2 valleys, 0.05 eV lower) and at M (one valley, 0.28 eV lower). Here k is in the reciprocal axes of the conventional cell. Valleys with a barrier of under 15 meV between them count as one. Where two bands cross, the interpolation can make the crossing look like a valley.", "The sums count the calculated bands' states within 1.2 eV of the band edges, with BoltzTraP2's limit on the Fermi function's argument (fd._FD_XMAX) set to 60. For the second set, our script finds the mean squared velocity at each energy in bins of 0.005 meV, on up to eight randomly shifted k-meshes.", "BoltzTraP2 interpolated the bands from 335 k-points that symmetry leaves distinct, and misses further points near the edges by about 2 meV. The crystal's lattice planes lie up to 9.0 Å apart, so each k-point near a band edge was put on a line of 20 across the zone, at right angles to those planes. As a check, the sums were repeated with lines of half as many, and with a Fourier series that is smoother from one line to the next, each time with other random shifts. That changes the given tables of Seebeck coefficients and conductivities by 2% or less, with a coefficient's size taken as at least 86 μV/K and at most 500.", "The undoped values hang on the gap, and the coefficient above all on the assumption that electrons and holes have the same relaxation time. At 900 K they hold only for a perfect crystal, since a real one's defects can outnumber so few carriers. At 300 and 600 K so few carriers cross the gap that they aren't given.", "The highest power factor is sought among the dopings of 10¹⁷ to 10²¹ per cm³ that give the coefficient the carriers' own sign, and leave the Fermi level within 0.5 eV of the gap. At 300, 600 and 900 K it is still rising at one of those limits."]}, "run_times": {"this_property": ["r²SCAN+SOC single point with band energies, 2 runs (18 atoms, 48 k-points): 12 s (bands at 40 k-points) and 25 s (bands at 89 k-points) on 16 vCPUs (AMD EPYC).", "r²SCAN+SOC single point with band energies, 2 runs (18 atoms, 48 k-points, bands at 122 k-points): 69 s to 2.4 min each on 16 vCPUs (Intel Xeon).", "BoltzTraP2, band interpolation and Boltzmann transport, 3 runs (18 atoms, 14 bands): from 23 s (170 irreducible k-points) to 32 s (335 irreducible k-points) on 4 vCPUs (AMD EPYC), summing to 85 s.", "BoltzTraP2, band interpolation and search for valleys (18 atoms, 14 bands, 97 irreducible k-points): 2 s on 4 vCPUs (Intel Xeon).", "Together these used 72 vCPU-minutes."]}}